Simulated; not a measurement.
{"formula": "TaB2", "space_group": "P6/mmm", "property": "relaxed structure and ground state", "method": {"name": "PBEsol", "program": "dft", "in_general": "The crystal is relaxed with density functional theory in a plane-wave PAW code, using PBEsol, a GGA functional, with spin. DFT starts from a learned potential's guess (PET-MAD or PET-OMat) where that lies near the starting structure, and from the starting structure too where the guess goes far. A few collinear magnetic orders are tried wherever a moment survives, and the relaxation keeps the starting symmetry unless such an order lowers it. All this is at 0 K, for perfectly ordered crystals, without zero-point energy, spin–orbit coupling, a Hubbard U or long-range dispersion forces."}, "values": {"volume_Å3_per_atom": 9.03, "density_g_per_cm3": 12.42, "formation_energy_eV_per_atom": -0.716, "band_gap_eV": 0.0, "magnetic_order": "none"}, "structure": {"cell": {"a": 3.087, "c": 3.282}, "sites": [["Ta", "1a", 0, 0, 0], ["B", "2d", "1/3", "2/3", 0.5]], "relaxed_in": "PBEsol", "starting_structure": "a measured one from the Crystallography Open Database", "before_relaxation": {"space_group": "P6/mmm", "cell": {"a": 3.098, "c": 3.24}, "sites": [["Ta", "1a", 0, 0, 0], ["B", "2d", "1/3", "2/3", 0.5]]}}, "measured": ["Measured at an unlisted temperature: a = 3.098 Å and c = 3.240 Å (Rieger et al., Monatshefte für Chemie - Chemical Monthly, 1965; COD 1510838). The relaxed volume is 0.6% larger."], "notes_on_the_results": {"notes": ["Relaxed TaB₂: space group P6/mmm, 3 atoms in the primitive cell, 9.03 Å³ per atom, 12.42 g/cm³", "Neighbours: Ta has 12 B at 2.42 Å and 8 Ta (6 at 3.09 and 2 at 3.28 Å). B has 3 B at 1.78 Å and 6 Ta at 2.42 Å.", "Formation energy: −0.716 eV per atom, from bcc Ta (space group Im-3m) and α-rhombohedral B (space group R-3m).", "Magnetism: no moments. No lower state came from starting with parallel spins.", "Band gap (PBEsol): none, so it is a metal. The density of states at the Fermi level, averaged over about 0.1 eV, is 0.32 per eV per atom."]}, "run_times": {"this_calculation": ["PBEsol single point, 4 runs (3 atoms): from 1 s (1,584 k-points, light settings) to 2 s (1,584 k-points, spin-polarised, light settings) on 4 vCPUs (Intel Xeon), summing to 6 s.", "PBEsol relaxation, 2 runs (3 atoms, 5 steps): 3 s (1,584 k-points) and 12 s (9,680 k-points) on 4 vCPUs (Intel Xeon).", "PBEsol single point with band energies (3 atoms, 2,028 k-points, bands at 540 k-points): 2 s on 4 vCPUs (Intel Xeon).", "Together these used 92 vCPU-seconds."]}}